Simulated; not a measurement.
{"formula": "Y12Co6Ge", "space_group": "Im-3", "property": "orbital make-up of the electronic states", "method": {"name": "r²SCAN, with Löwdin's projections of the states", "program": "our DFT code", "known_error": "In our tests on 61 crystals, our DFT code and VASP agreed within 0.05 eV on a centre and 1 point on a share nine times in ten, but another choice of orbitals often changes a share by 10 to 60% of itself, and typically moves a centre by 0.1 eV, or by 0.3 for an early metal's d and 0.7 for a metal's p."}, "notes": ["Our DFT code projects the states on free atoms' orbitals, made orthogonal by Löwdin's method, and our own script averages over energy, so counts and shares are approximate.", "A shell's centre is the mean energy of the middle 80% of its filled states, over all its element's atoms, and its marks are the means around their 10% and 90% points. Its count includes its share of the bonds, so a formally empty shell has one too.", "Energies are from the Fermi level, and states are counted down to −12 eV, or −17 for Y 4d, Ge 4s and Ge 4p. A shell may have gaps between its marks, so its centre is a mean and needn't be a level. Weight in a distant band can pull a mark far out, and the centre too.", "Densities of states are of both spins, and are converged to about 5%, except beside narrow peaks and in dips. Those at the Fermi level are averaged over about 0.1 eV, so beside a steep edge they take in its tail.", "The rest of the states lies in shells that aren't named, such as most elements' outer s, or in no orbital, as between the atoms. Most metals' empty p shells aren't projected on, so their neighbours' counts and shares take in part of that weight.", "The d shell of Y is wide enough to take in part of the neighbours' states, so its weight in the filled states and at the Fermi level can be too high.", "The remaining notes are on the crystal's structure and ground state.", "r²SCAN puts the magnetic metals Cr, Fe and Co too low in energy beside many of their compounds, so one that has been made can seem unstable, most of all where that element is among its competing phases.", "r²SCAN can give a metal moments that are too large, or that the real one lacks, and can choose the wrong order."], "structure": {"cell": {"a": 9.659}, "sites": [["Y", "24g", 0, 0.1928, 0.3], ["Co", "12e", 0.1115, 0, 0.5], ["Ge", "2a", 0, 0, 0]], "relaxed_in": "r²SCAN", "starting_structure": "a calculated one from the Alexandria database"}, "values": {"filled_shells": {"Y 4d": {"electrons_per_atom": 2.1, "centre_eV": -1.51, "lower_mark_eV": -3.1, "upper_mark_eV": -0.3}, "Co 3d": {"electrons_per_atom": 7.9, "centre_eV": -1.77, "lower_mark_eV": -3.0, "upper_mark_eV": -0.6}, "Ge 4s": {"electrons_per_atom": 1.5, "centre_eV": -8.16, "lower_mark_eV": -8.2, "upper_mark_eV": -6.7}, "Ge 4p": {"electrons_per_atom": 3.3, "centre_eV": -1.98, "lower_mark_eV": -3.2, "upper_mark_eV": -0.8}}, "states_at_the_fermi_level_per_eV_per_atom": 0.5, "mean_states_per_eV_per_atom_in_ranges_from_the_fermi_level": {"−1.5 to 0 eV": 1.23, "−0.3 to 0 eV": 0.76, "0 to 0.3 eV": 0.47, "0 to 1.5 eV": 1.02}, "shares_at_the_fermi_level_percent": {"Y 4d": 59, "Co 3d": 26, "Ge 4p": 1, "the rest": 14}, "states_at_the_fermi_level_per_eV_per_atom_of_its_element": {"Y 4d": 0.47, "Co 3d": 0.41, "Ge 4s": 0.004, "Ge 4p": 0.097}}, "ground_state": {"method": "r²SCAN", "program": "our DFT code", "energy_above_hull_meV_per_atom": 42, "magnetic_order": "ferrimagnetic"}, "notes_on_the_results": {"notes": ["Within 1.5 eV of the Fermi level the density of states, per eV and atom and averaged over about 0.1 eV, is highest (1.78) at −1.10 eV. It stays above half of that from −2.63 to −0.23 eV, which reaches beyond those 1.5 eV. Within 1.5 eV of the Fermi level it is lowest (0.44) at +0.10 eV."]}, "run_times": {"this_property": ["Our DFT code, r²SCAN single point with density of states (19 atoms, 5×5×5 k-mesh, 10×10×10 k-mesh for the density of states, spin-polarised): 2.0 min on 16 vCPUs (AMD EPYC)."]}}